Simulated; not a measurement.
{"formula": "Tl2PbCu(NO2)6", "space_group": "Fmmm", "property": "surface energy and band edges", "of": {"face": "(1 1 1)", "termination": "half a plane of Cu, with 3 O at 0.99 Å beneath it as cut"}, "method": {"name": "r²SCAN on a slab", "program": "dft"}, "notes": ["The cut leaves half of one plane on each side, and a face that ends in a whole plane can have very different values.", "The cut breaks 12.1 Tl–O (3.07 to 3.18 Å) and 6.0 Cu–N (2.03 to 2.33 Å) bonds per nm², for the two new faces together.", "The slab is bare and stoichiometric. A learned potential (PET-OMat) chose its cut and starting positions, from which r²SCAN relaxed it, with its middle held.", "The values leave out spin–orbit coupling.", "The remaining notes are on the crystal's structure and ground state.", "r²SCAN can choose the wrong magnetic order, or give one to a crystal that really has none."], "caution": "Some of these results are doubtful; see the notes after them.", "structure": {"cell": {"a": 10.504, "b": 10.538, "c": 11.065}, "sites": [["Tl", "8f", 0.25, 0.25, 0.25], ["Pb", "4a", 0, 0, 0], ["Cu", "4b", 0, 0, 0.5], ["N", "8g", 0.3063, 0, 0], ["N", "8h", 0, 0.3061, 0], ["N", "8i", 0, 0, 0.2898], ["O", "16m", 0, 0.1009, 0.2302], ["O", "16n", 0.2457, 0, 0.0964], ["O", "16o", 0.1015, 0.2457, 0]], "relaxed_in": "r²SCAN", "starting_structure": "a measured one from the Crystallography Open Database", "slab": {"atoms": 132, "thickness_A": 18.5, "surface_cell": {"a": 7.63, "b": 13.01, "gamma": 88.3}}}, "values": {"surface_energy_J_per_m2": null, "ionisation_energy_eV": null, "electron_affinity_eV": null}, "ground_state": {"method": "r²SCAN", "program": "dft", "energy_above_hull_meV_per_atom": 130, "magnetic_order": "ferromagnetic", "kind_of_order_is_decided_in_this_method": false}, "notes_on_the_results": {"notes": ["More than 3.5 Å below the face, neighbouring atoms move 0.5 Å against each other as the slab relaxes, so it may no longer be a piece of this crystal. So its figures are unreliable, and none is given as a value.", "The remaining notes are on the crystal's structure and ground state.", "The crystal's relaxation began in space group Fm-3 with 22 atoms in the primitive cell, and didn't keep that symmetry.", "The magnetic order is undecided, since the lowest states are too close to rank with confidence. The spins lie 7.4 Å or more apart and hardly couple, so they would be paramagnetic at all but the lowest temperatures.", "Without a U, the gap in r²SCAN of a compound with moments on an open d shell can be several times too narrow."], "on_the_method": {"known_error": "None applies, since it gives no value."}}, "run_times": {"this_property": ["The learned potential PET-OMat, first guess at the structure, which DFT may not use (22 atoms): 11 s on 4 vCPUs (AMD EPYC).", "The learned potential PET-OMat, screening and relaxations of candidate slabs, 4 runs: from 6.3 min (at most 200 atoms, 2 faces) to 14 min (at most 96 atoms, 10 faces) on 16 vCPUs, summing to 38 min.", "r²SCAN single point, 19 runs (spin-polarised): from 14 s (22 atoms, 112 k-points) to 8.7 min (132 atoms, 40 k-points, cell with vacuum) on 16 vCPUs (AMD EPYC), summing to 42 min.", "r²SCAN relaxation in a fixed cell, 10 runs (spin-polarised, cell with vacuum): from 54 s (44 atoms, 9 k-points, 8 steps) to 6.9 min (66 atoms, 25 k-points, 8 steps) on 16 vCPUs (AMD EPYC), summing to 28 min.", "r²SCAN single point with band energies, 4 runs (spin-polarised): from 10 s (22 atoms, 4×4×4 k-mesh, bands at 1 k-point) to 7.8 min (66 atoms, 64 k-points, bands at 20 k-points, cell with vacuum) on 16 vCPUs (AMD EPYC), summing to 11 min.", "r²SCAN single point with band energies (22 atoms, 3×3×3 k-mesh, bands at 1 k-point, spin-polarised): 16 s on 4 vCPUs (AMD EPYC).", "HSE06 single point with band energies (22 atoms, 3×3×3 k-mesh, bands at 6 k-points, spin-polarised): 80 s on 16 vCPUs (AMD EPYC).", "HSE06 single point, 3 runs (44 atoms, 9 k-points, spin-polarised, cell with vacuum): 3.3 to 3.6 min each on 16 vCPUs (AMD EPYC), summing to 10 min.", "Together these used 35 vCPU-hours.", "These runs were for 4 cuts of its faces together."]}}